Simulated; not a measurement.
{"formula": "NaVS2", "space_group": "R3m", "property": "effective masses", "method": {"name": "r²SCAN without spin–orbit coupling or phonons, as the bare bands' conductivity masses, averaged over each edge's carriers at 300 K", "program": "The DFT code and BoltzTraP2 26.3.1", "known_error": "Our tests don't cover masses that fail their checks, or that are from a gap under 0.1 eV."}, "notes": ["The magnetic cell is 4 times as large as the crystal's primitive cell. That folds the bands, so the next band can be the same one, brought from another wavevector.", "The remaining notes are on the crystal's structure and ground state.", "A real form can lie above another if it is made at high pressure or temperature. DFT can also misrank two forms, as r²SCAN puts rutile above anatase, and hcp Co above bcc.", "r²SCAN can choose the wrong magnetic order, or give one to a crystal that really has none."], "caution": "Some of these results are doubtful; see the notes after them.", "structure": {"cell": {"a": 3.543, "c": 20.115}, "sites": [["Na", "3a", 0, 0, 0], ["V", "3a", 0, 0, 0.1681], ["S", "3a", 0, 0, 0.5693], ["S", "3a", 0, 0, 0.7665]], "relaxed_in": "r²SCAN", "starting_structure": "a calculated one from the Materials Project"}, "values": {"electron_mass_mₑ": null, "hole_mass_mₑ": null}, "ground_state": {"method": "r²SCAN", "program": "dft", "energy_above_hull_meV_per_atom": 20, "magnetic_order": "antiferromagnetic", "kind_of_order_is_decided_in_this_method": false}, "notes_on_the_results": {"notes": ["Carrier masses, by BoltzTraP2 on the DFT code's bands in r²SCAN without spin–orbit coupling, whose gap is 0.07 eV. They are averaged over the carriers in all of a band edge's valleys at 300 K, with one relaxation time, and over magnetic domains. The figures in these notes are only a guide, and aren't given as values.", "Electrons: 0.71 mₑ in the ab plane and 4.78 along c, with a harmonic mean of 0.99. Their density-of-states mass, with all bands and valleys, is 1.18 mₑ. At the edge's own wavevector, the next band of its spin lies 0.25 eV higher. Among the states within 0.1 eV of the edge, that vertical distance falls to about 0.15 eV.", "Holes: 1.60 mₑ in the ab plane and 2.22 along c, with a harmonic mean of 1.77. Their density-of-states mass, with all bands and valleys, is 4.01 mₑ. At the edge's own wavevector, the next band of its spin lies 0.33 eV lower. Among the states within 0.1 eV of the edge, that vertical distance falls to about 0.20 eV.", "With a gap under 0.1 eV the masses are unsure, since a slight error in the levels could close it, or change a light mass greatly.", "The remaining notes are on the crystal's structure and ground state.", "The crystal lies 20 meV per atom above another structure of this formula, one from the Materials Project in space group R-3m.", "The magnetic order is undecided, since the lowest states are too close to rank with confidence.", "In its magnetic order, a distortion strains the crystal by up to 1.0% and shifts atoms by up to 0.03 Å, which is averaged out in the structure that is given.", "Calculated moments can open a gap as narrow as this crystal's in one that is really a metal, as r²SCAN's do in TaSe₂, though a real gap may also be wider."]}, "run_times": {"this_property": ["r²SCAN single point with band energies, 6 runs (16 atoms, 400 k-points, spin-polarised): from 34 s (bands at 1 k-point) to 89 s (bands at 320 k-points) on 16 vCPUs (AMD EPYC), summing to 6.8 min.", "BoltzTraP2, band interpolation and Boltzmann transport (16 atoms, 10 bands, 562 irreducible k-points): 8 s on 4 vCPUs (AMD EPYC).", "Together these used 1.8 vCPU-hours."]}}